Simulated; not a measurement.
{"series": "Br atoms through openings in monolayer 1H-MoS₂", "what_changes": "the opening", "about": "These values are gathered from the members' own records, and the series may have further members that aren't given here. A pair of members is compared in the methods that have both. The methods disagree on it if two put it in opposite orders, each by more than any stated margin, and it's otherwise too close to tell if one is within that margin. Signs are counted likewise. A percentage is null where the mean size is within the margin. Agreement between methods doesn't show that they're right.", "quantities": [{"quantity": "the barrier for one neutral atom to pass through, from where it lands on the upper face (0 where it falls into the opening; a low one can hide a deep trap, as it leaves out the energy to get away), in eV", "methods_and_checks": ["Plane-wave PAW DFT in VASP 6.6.1, on a neutral, free-standing sheet. r²SCAN+rVV10 (in TaS₂ and NbS₂, rev-vdW-DF2) relaxed the minima and paths, which the learned potential PET-MAD-S 1.6 proposed, and the other functionals are single points at its structures. Energies are static, with no zero-point terms. This kind missed its only measured barrier: r²SCAN+rVV10 gives 4.2 eV for H through flat graphene, four times the 1.0 eV that one lab infers for it (Sun et al., arXiv:1912.09220), perhaps of another process. H's binding to graphene is within 3% of a value inferred from its lifetime on graphite, and Si's bond in graphene's vacancy within 4% of its imaged length. Six of seven observed sites or moments are right. The exception is H on h-BN, which is seen on B in a thin film, and here rests unbonded. Nothing is checked for the chalcogenides, or for a barrier at a defect. The search can miss a lower path or minimum. Two random cases that were searched again, harder and from another seed, gave the same within 1 meV, which is too few to say how often. The cell's size is still untested for atoms. The other functionals are at the main one's lattice constant, so part of their spread is strain. In graphene and h-BN, RPBE gains about 0.8 eV for each Å by which the sheet's bonds lengthen in all, which can be most of a low barrier, and rev-vdW-DF2 a third of that. "], "members": [{"member": "O in place of one S of the upper face", "note": "In r²SCAN+rVV10 the top lies 7.9 eV over the free atom, so a landed atom leaves the sheet more easily than it passes, unless leaving has as high a barrier, which wasn't calculated.", "r²SCAN+rVV10": 8.46, "HSE06+D3(BJ)": 7.8, "rev-vdW-DF2": 8.0, "RPBE+D3(0)": 8.61}, {"member": "no defect", "note": "In r²SCAN+rVV10 the top lies 8.1 eV over the free atom, so a landed atom leaves the sheet more easily than it passes, unless leaving has as high a barrier, which wasn't calculated. ", "r²SCAN+rVV10": 8.8, "HSE06+D3(BJ)": 8.21, "rev-vdW-DF2": 8.28, "RPBE+D3(0)": 8.88}, {"member": "one S vacancy in the upper face", "note": "In r²SCAN+rVV10 the top lies 5.5 eV over the free atom, so a landed atom leaves the sheet more easily than it passes, unless leaving has as high a barrier, which wasn't calculated.", "r²SCAN+rVV10": 8.19, "HSE06+D3(BJ)": 8.15, "rev-vdW-DF2": 7.74, "RPBE+D3(0)": 7.94}, {"member": "two S vacancies, one in each face and as close as they can be", "note": "In r²SCAN+rVV10 the top lies 0.8 eV over the free atom, so a landed atom leaves the sheet more easily than it passes, unless leaving has as high a barrier, which wasn't calculated.", "r²SCAN+rVV10": 3.97, "HSE06+D3(BJ)": 3.49, "rev-vdW-DF2": 3.88, "RPBE+D3(0)": 4.04}], "agreement": {"margin": 0.1, "all methods": {"on_each_member's_sign": {"agree": 4, "disagree": 0}, "on_each_pair's_order": {"agree": 4, "disagree": 1, "too_close_to_tell": 1}}, "HSE06+D3(BJ) against r²SCAN+rVV10": {"on_each_member's_sign": {"agree": 4, "disagree": 0}, "on_each_pair's_order": {"agree": 4, "disagree": 1, "too_close_to_tell": 1}, "mean_difference": -0.443, "mean_absolute_difference_as_percent_of_the_mean_size": 6.0, "mean_absolute_difference_in_changes_between_members_as_percent_of_their_mean_size": 13.3}, "rev-vdW-DF2 against r²SCAN+rVV10": {"on_each_member's_sign": {"agree": 4, "disagree": 0}, "on_each_pair's_order": {"agree": 6, "disagree": 0}, "mean_difference": -0.38, "mean_absolute_difference_as_percent_of_the_mean_size": 5.2, "mean_absolute_difference_in_changes_between_members_as_percent_of_their_mean_size": 8.8}, "RPBE+D3(0) against r²SCAN+rVV10": {"on_each_member's_sign": {"agree": 4, "disagree": 0}, "on_each_pair's_order": {"agree": 6, "disagree": 0}, "mean_difference": 0.0125, "mean_absolute_difference_as_percent_of_the_mean_size": 1.9, "mean_absolute_difference_in_changes_between_members_as_percent_of_their_mean_size": 8.2}}}, {"quantity": "the atom's binding energy in the deepest minimum that was found at the opening with the sheet's atoms in their places, from the free atom (positive where it binds), in eV", "methods_and_checks": ["Plane-wave PAW DFT in VASP 6.6.1, on a neutral, free-standing sheet. r²SCAN+rVV10 (in TaS₂ and NbS₂, rev-vdW-DF2) relaxed the minima and paths, which the learned potential PET-MAD-S 1.6 proposed, and the other functionals are single points at its structures. Energies are static, with no zero-point terms. This kind missed its only measured barrier: r²SCAN+rVV10 gives 4.2 eV for H through flat graphene, four times the 1.0 eV that one lab infers for it (Sun et al., arXiv:1912.09220), perhaps of another process. H's binding to graphene is within 3% of a value inferred from its lifetime on graphite, and Si's bond in graphene's vacancy within 4% of its imaged length. Six of seven observed sites or moments are right. The exception is H on h-BN, which is seen on B in a thin film, and here rests unbonded. Nothing is checked for the chalcogenides, or for a barrier at a defect. The search can miss a lower path or minimum. Two random cases that were searched again, harder and from another seed, gave the same within 1 meV, which is too few to say how often. The cell's size is still untested for atoms. The other functionals are at the main one's lattice constant, so part of their spread is strain. In graphene and h-BN, RPBE gains about 0.8 eV for each Å by which the sheet's bonds lengthen in all, which can be most of a low barrier, and rev-vdW-DF2 a third of that. "], "members": [{"member": "O in place of one S of the upper face", "r²SCAN+rVV10": 0.71, "HSE06+D3(BJ)": 0.73, "rev-vdW-DF2": 0.83, "RPBE+D3(0)": 0.72}, {"member": "no defect", "r²SCAN+rVV10": 0.71, "HSE06+D3(BJ)": 0.74, "rev-vdW-DF2": 0.83, "RPBE+D3(0)": 0.72}, {"member": "one S vacancy in the upper face", "r²SCAN+rVV10": 2.7, "HSE06+D3(BJ)": 3.15, "rev-vdW-DF2": 2.64, "RPBE+D3(0)": 2.34}, {"member": "two S vacancies, one in each face and as close as they can be", "r²SCAN+rVV10": 3.14, "HSE06+D3(BJ)": 3.7, "rev-vdW-DF2": 3.06, "RPBE+D3(0)": 2.69}], "agreement": {"margin": 0.1, "all methods": {"on_each_member's_sign": {"agree": 4, "disagree": 0}, "on_each_pair's_order": {"agree": 5, "disagree": 0, "too_close_to_tell": 1}}, "HSE06+D3(BJ) against r²SCAN+rVV10": {"on_each_member's_sign": {"agree": 4, "disagree": 0}, "on_each_pair's_order": {"agree": 5, "disagree": 0, "too_close_to_tell": 1}, "mean_difference": 0.265, "mean_absolute_difference_as_percent_of_the_mean_size": 14.6, "mean_absolute_difference_in_changes_between_members_as_percent_of_their_mean_size": 22.0}, "rev-vdW-DF2 against r²SCAN+rVV10": {"on_each_member's_sign": {"agree": 4, "disagree": 0}, "on_each_pair's_order": {"agree": 5, "disagree": 0, "too_close_to_tell": 1}, "mean_difference": 0.025, "mean_absolute_difference_as_percent_of_the_mean_size": 5.2, "mean_absolute_difference_in_changes_between_members_as_percent_of_their_mean_size": 8.4}, "RPBE+D3(0) against r²SCAN+rVV10": {"on_each_member's_sign": {"agree": 4, "disagree": 0}, "on_each_pair's_order": {"agree": 5, "disagree": 0, "too_close_to_tell": 1}, "mean_difference": -0.198, "mean_absolute_difference_as_percent_of_the_mean_size": 11.4, "mean_absolute_difference_in_changes_between_members_as_percent_of_their_mean_size": 18.9}}}]}